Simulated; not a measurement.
{"series": "A molecule breaks one of a surface atom's bonds (the etchant: HCl; the proton's relay: none; the surface: Si(110), with one F on each top Si atom; the site: 1; the atom's end groups at first: F; the kind of bond: one to the solid; the earlier steps' gas: F₂)", "what_changes": "the number of earlier steps on that atom", "about": "These values are gathered from the members' own records, and the series may have further members that aren't given here. A pair of members is compared in the methods that have both. The methods disagree on it if two put it in opposite orders, each by more than any stated margin, and it's otherwise too close to tell if one is within that margin. Signs are counted likewise. A percentage is null where the mean size is within the margin. Agreement between methods doesn't show that they're right.", "quantities": [{"quantity": "the barrier from the lowest earlier minimum on the surface to the saddle, in eV", "methods_and_checks": [{"for": ["0, (*Si)(*SiF)₂SiF, bond to *SiF (a chain bond)", "1, (*Si)(*SiF)SiF₂, bond to *SiF (a chain bond)"], "about": "Plane-wave PAW DFT on slabs in VASP 6.6.1, with no zero-point terms. A learned potential proposed the structures, r²SCAN+rVV10 converged them, and any other method is a single point on those. Where 17 saddles from the same search were set against experiments, mostly for small molecules on silicon and metals, r²SCAN+rVV10's energy from the gas was off by 0.38 eV on average (70% of their mean size), and too low in 16. Against seven measured activation energies of eliminations from silanes, halodisilanes and germanes in the gas, r²SCAN+rVV10 with zero-point terms was off by 0.18 eV on average (8%), and missed our mark on the changes between like reactions (0.28 eV off, or about 100% of their mean size). On those molecules ωB97M-V (7%) and CCSD(T) (5%) met our marks. The highest step of one atom's removal didn't predict the measured activation energies of eight whole etches of Si and SiO₂, and missed our mark. Three of those, all by halogens or their atoms, had a stage for which no path to a stable product was found, and the other five were off by 0.8 eV on average (about 80%). These checks, and any counts of repeated searches, are from calculations in our DFT code, another code. The quickest 26 of 28 steps that were searched afresh in both codes had the same sort of outcome, though in one a search found only a part of the path. Their r²SCAN+rVV10 barriers and other energies differed by a mean 0.018 eV (under 2%), and by at most 0.05 eV but for two reaction energies (0.13 and 0.28 eV), whose searches probably found different products. The other 2 weren't compared. RPBE has no dispersion term, so can put a state that dispersion binds, as it does a large adsorbed molecule, far too high. The methods' agreement is therefore also counted without it. A value “on a cluster” is a hybrid's on the slab, corrected to the named method on a cluster that is cut from it, and so isn't independent of that hybrid's."}, {"for": ["2, (*Si)SiF₃, bond to *Si (a back bond)"], "about": "Plane-wave PAW DFT on slabs in VASP 6.6.1, with no zero-point terms. A learned potential proposed the structures, r²SCAN+rVV10 converged them, and any other method is a single point on those. Where 17 saddles from the same search were set against experiments, mostly for small molecules on silicon and metals, r²SCAN+rVV10's energy from the gas was off by 0.38 eV on average (70% of their mean size), and too low in 16. Against seven measured activation energies of eliminations from silanes, halodisilanes and germanes in the gas, r²SCAN+rVV10 with zero-point terms was off by 0.18 eV on average (8%), and missed our mark on the changes between like reactions (0.28 eV off, or about 100% of their mean size). On those molecules ωB97M-V (7%) and CCSD(T) (5%) met our marks. The highest step of one atom's removal didn't predict the measured activation energies of eight whole etches of Si and SiO₂, and missed our mark. Three of those, all by halogens or their atoms, had a stage for which no path to a stable product was found, and the other five were off by 0.8 eV on average (about 80%). These checks, and any counts of repeated searches, are from calculations in our DFT code, another code. The quickest 26 of 28 steps that were searched afresh in both codes had the same sort of outcome, though in one a search found only a part of the path. Their r²SCAN+rVV10 barriers and other energies differed by a mean 0.018 eV (under 2%), and by at most 0.05 eV but for two reaction energies (0.13 and 0.28 eV), whose searches probably found different products. The other 2 weren't compared. RPBE has no dispersion term, so can put a state that dispersion binds, as it does a large adsorbed molecule, far too high. The methods' agreement is therefore also counted without it."}], "members": [{"member": "0, (*Si)(*SiF)₂SiF, bond to *SiF (a chain bond)", "r²SCAN+rVV10": 1.83, "CCSD(T) on a cluster": 2.26, "HSE06-D3(BJ)": 2.02, "rev-vdW-DF2": 1.76, "RPBE": 1.98, "ωB97M-V on a cluster": 2.19}, {"member": "1, (*Si)(*SiF)SiF₂, bond to *SiF (a chain bond)", "note": "Earlier steps pressed their atoms into a tight place, and the value includes the relief of any strain there.", "r²SCAN+rVV10": 1.62, "HSE06-D3(BJ)": 1.75, "rev-vdW-DF2": 1.56, "RPBE": 1.76, "ωB97M-V on a cluster": 1.93}, {"member": "2, (*Si)SiF₃, bond to *Si (a back bond)", "note": "No path was found. Earlier steps left its group in a pit, and the value includes the relief of any strain there."}], "agreement": {"margin": 0.03, "all methods but CCSD(T) on a cluster and RPBE and ωB97M-V on a cluster": {"on_each_member's_sign": {"agree": 2, "disagree": 0}, "on_each_pair's_order": {"agree": 1, "disagree": 0}}, "all methods": {"on_each_member's_sign": {"agree": 2, "disagree": 0}, "on_each_pair's_order": {"agree": 1, "disagree": 0}}, "HSE06-D3(BJ) against r²SCAN+rVV10": {"on_each_member's_sign": {"agree": 2, "disagree": 0}, "on_each_pair's_order": {"agree": 1, "disagree": 0}, "mean_difference": 0.16, "mean_absolute_difference_as_percent_of_the_mean_size": 9.3, "mean_absolute_difference_in_changes_between_members_as_percent_of_their_mean_size": 28.6}, "rev-vdW-DF2 against r²SCAN+rVV10": {"on_each_member's_sign": {"agree": 2, "disagree": 0}, "on_each_pair's_order": {"agree": 1, "disagree": 0}, "mean_difference": -0.065, "mean_absolute_difference_as_percent_of_the_mean_size": 3.8, "mean_absolute_difference_in_changes_between_members_as_percent_of_their_mean_size": 4.8}, "RPBE against r²SCAN+rVV10": {"on_each_member's_sign": {"agree": 2, "disagree": 0}, "on_each_pair's_order": {"agree": 1, "disagree": 0}, "mean_difference": 0.145, "mean_absolute_difference_as_percent_of_the_mean_size": 8.4, "mean_absolute_difference_in_changes_between_members_as_percent_of_their_mean_size": 4.8}, "ωB97M-V on a cluster against r²SCAN+rVV10": {"on_each_member's_sign": {"agree": 2, "disagree": 0}, "on_each_pair's_order": {"agree": 1, "disagree": 0}, "mean_difference": 0.335, "mean_absolute_difference_as_percent_of_the_mean_size": 19.4, "mean_absolute_difference_in_changes_between_members_as_percent_of_their_mean_size": 23.8}}}, {"quantity": "the largest rise on the whole way from the reactants to the products, any desorption included, in eV", "methods_and_checks": [{"for": ["0, (*Si)(*SiF)₂SiF, bond to *SiF (a chain bond)", "1, (*Si)(*SiF)SiF₂, bond to *SiF (a chain bond)"], "about": "Plane-wave PAW DFT on slabs in VASP 6.6.1, with no zero-point terms. A learned potential proposed the structures, r²SCAN+rVV10 converged them, and any other method is a single point on those. Where 17 saddles from the same search were set against experiments, mostly for small molecules on silicon and metals, r²SCAN+rVV10's energy from the gas was off by 0.38 eV on average (70% of their mean size), and too low in 16. Against seven measured activation energies of eliminations from silanes, halodisilanes and germanes in the gas, r²SCAN+rVV10 with zero-point terms was off by 0.18 eV on average (8%), and missed our mark on the changes between like reactions (0.28 eV off, or about 100% of their mean size). On those molecules ωB97M-V (7%) and CCSD(T) (5%) met our marks. The highest step of one atom's removal didn't predict the measured activation energies of eight whole etches of Si and SiO₂, and missed our mark. Three of those, all by halogens or their atoms, had a stage for which no path to a stable product was found, and the other five were off by 0.8 eV on average (about 80%). These checks, and any counts of repeated searches, are from calculations in our DFT code, another code. The quickest 26 of 28 steps that were searched afresh in both codes had the same sort of outcome, though in one a search found only a part of the path. Their r²SCAN+rVV10 barriers and other energies differed by a mean 0.018 eV (under 2%), and by at most 0.05 eV but for two reaction energies (0.13 and 0.28 eV), whose searches probably found different products. The other 2 weren't compared. RPBE has no dispersion term, so can put a state that dispersion binds, as it does a large adsorbed molecule, far too high. The methods' agreement is therefore also counted without it. A value “on a cluster” is a hybrid's on the slab, corrected to the named method on a cluster that is cut from it, and so isn't independent of that hybrid's."}, {"for": ["2, (*Si)SiF₃, bond to *Si (a back bond)"], "about": "Plane-wave PAW DFT on slabs in VASP 6.6.1, with no zero-point terms. A learned potential proposed the structures, r²SCAN+rVV10 converged them, and any other method is a single point on those. Where 17 saddles from the same search were set against experiments, mostly for small molecules on silicon and metals, r²SCAN+rVV10's energy from the gas was off by 0.38 eV on average (70% of their mean size), and too low in 16. Against seven measured activation energies of eliminations from silanes, halodisilanes and germanes in the gas, r²SCAN+rVV10 with zero-point terms was off by 0.18 eV on average (8%), and missed our mark on the changes between like reactions (0.28 eV off, or about 100% of their mean size). On those molecules ωB97M-V (7%) and CCSD(T) (5%) met our marks. The highest step of one atom's removal didn't predict the measured activation energies of eight whole etches of Si and SiO₂, and missed our mark. Three of those, all by halogens or their atoms, had a stage for which no path to a stable product was found, and the other five were off by 0.8 eV on average (about 80%). These checks, and any counts of repeated searches, are from calculations in our DFT code, another code. The quickest 26 of 28 steps that were searched afresh in both codes had the same sort of outcome, though in one a search found only a part of the path. Their r²SCAN+rVV10 barriers and other energies differed by a mean 0.018 eV (under 2%), and by at most 0.05 eV but for two reaction energies (0.13 and 0.28 eV), whose searches probably found different products. The other 2 weren't compared. RPBE has no dispersion term, so can put a state that dispersion binds, as it does a large adsorbed molecule, far too high. The methods' agreement is therefore also counted without it."}], "members": [{"member": "0, (*Si)(*SiF)₂SiF, bond to *SiF (a chain bond)", "r²SCAN+rVV10": 1.83, "CCSD(T) on a cluster": 2.26, "HSE06-D3(BJ)": 2.02, "rev-vdW-DF2": 1.76, "RPBE": 2.12, "ωB97M-V on a cluster": 2.19}, {"member": "1, (*Si)(*SiF)SiF₂, bond to *SiF (a chain bond)", "note": "Earlier steps pressed their atoms into a tight place, and the value includes the relief of any strain there.", "r²SCAN+rVV10": 1.62, "HSE06-D3(BJ)": 1.75, "rev-vdW-DF2": 1.56, "RPBE": 1.85, "ωB97M-V on a cluster": 1.93}, {"member": "2, (*Si)SiF₃, bond to *Si (a back bond)", "note": "No path was found. Earlier steps left its group in a pit, and the value includes the relief of any strain there."}], "agreement": {"margin": 0.03, "all methods but CCSD(T) on a cluster and RPBE and ωB97M-V on a cluster": {"on_each_member's_sign": {"agree": 2, "disagree": 0}, "on_each_pair's_order": {"agree": 1, "disagree": 0}}, "all methods": {"on_each_member's_sign": {"agree": 2, "disagree": 0}, "on_each_pair's_order": {"agree": 1, "disagree": 0}}, "HSE06-D3(BJ) against r²SCAN+rVV10": {"on_each_member's_sign": {"agree": 2, "disagree": 0}, "on_each_pair's_order": {"agree": 1, "disagree": 0}, "mean_difference": 0.16, "mean_absolute_difference_as_percent_of_the_mean_size": 9.3, "mean_absolute_difference_in_changes_between_members_as_percent_of_their_mean_size": 28.6}, "rev-vdW-DF2 against r²SCAN+rVV10": {"on_each_member's_sign": {"agree": 2, "disagree": 0}, "on_each_pair's_order": {"agree": 1, "disagree": 0}, "mean_difference": -0.065, "mean_absolute_difference_as_percent_of_the_mean_size": 3.8, "mean_absolute_difference_in_changes_between_members_as_percent_of_their_mean_size": 4.8}, "RPBE against r²SCAN+rVV10": {"on_each_member's_sign": {"agree": 2, "disagree": 0}, "on_each_pair's_order": {"agree": 1, "disagree": 0}, "mean_difference": 0.26, "mean_absolute_difference_as_percent_of_the_mean_size": 15.1, "mean_absolute_difference_in_changes_between_members_as_percent_of_their_mean_size": 28.6}, "ωB97M-V on a cluster against r²SCAN+rVV10": {"on_each_member's_sign": {"agree": 2, "disagree": 0}, "on_each_pair's_order": {"agree": 1, "disagree": 0}, "mean_difference": 0.335, "mean_absolute_difference_as_percent_of_the_mean_size": 19.4, "mean_absolute_difference_in_changes_between_members_as_percent_of_their_mean_size": 23.8}}}, {"quantity": "the saddle's energy from the gas, in eV", "methods_and_checks": [{"for": ["0, (*Si)(*SiF)₂SiF, bond to *SiF (a chain bond)", "1, (*Si)(*SiF)SiF₂, bond to *SiF (a chain bond)"], "about": "Plane-wave PAW DFT on slabs in VASP 6.6.1, with no zero-point terms. A learned potential proposed the structures, r²SCAN+rVV10 converged them, and any other method is a single point on those. Where 17 saddles from the same search were set against experiments, mostly for small molecules on silicon and metals, r²SCAN+rVV10's energy from the gas was off by 0.38 eV on average (70% of their mean size), and too low in 16. Against seven measured activation energies of eliminations from silanes, halodisilanes and germanes in the gas, r²SCAN+rVV10 with zero-point terms was off by 0.18 eV on average (8%), and missed our mark on the changes between like reactions (0.28 eV off, or about 100% of their mean size). On those molecules ωB97M-V (7%) and CCSD(T) (5%) met our marks. The highest step of one atom's removal didn't predict the measured activation energies of eight whole etches of Si and SiO₂, and missed our mark. Three of those, all by halogens or their atoms, had a stage for which no path to a stable product was found, and the other five were off by 0.8 eV on average (about 80%). These checks, and any counts of repeated searches, are from calculations in our DFT code, another code. The quickest 26 of 28 steps that were searched afresh in both codes had the same sort of outcome, though in one a search found only a part of the path. Their r²SCAN+rVV10 barriers and other energies differed by a mean 0.018 eV (under 2%), and by at most 0.05 eV but for two reaction energies (0.13 and 0.28 eV), whose searches probably found different products. The other 2 weren't compared. RPBE has no dispersion term, so can put a state that dispersion binds, as it does a large adsorbed molecule, far too high. The methods' agreement is therefore also counted without it. A value “on a cluster” is a hybrid's on the slab, corrected to the named method on a cluster that is cut from it, and so isn't independent of that hybrid's."}, {"for": ["2, (*Si)SiF₃, bond to *Si (a back bond)"], "about": "Plane-wave PAW DFT on slabs in VASP 6.6.1, with no zero-point terms. A learned potential proposed the structures, r²SCAN+rVV10 converged them, and any other method is a single point on those. Where 17 saddles from the same search were set against experiments, mostly for small molecules on silicon and metals, r²SCAN+rVV10's energy from the gas was off by 0.38 eV on average (70% of their mean size), and too low in 16. Against seven measured activation energies of eliminations from silanes, halodisilanes and germanes in the gas, r²SCAN+rVV10 with zero-point terms was off by 0.18 eV on average (8%), and missed our mark on the changes between like reactions (0.28 eV off, or about 100% of their mean size). On those molecules ωB97M-V (7%) and CCSD(T) (5%) met our marks. The highest step of one atom's removal didn't predict the measured activation energies of eight whole etches of Si and SiO₂, and missed our mark. Three of those, all by halogens or their atoms, had a stage for which no path to a stable product was found, and the other five were off by 0.8 eV on average (about 80%). These checks, and any counts of repeated searches, are from calculations in our DFT code, another code. The quickest 26 of 28 steps that were searched afresh in both codes had the same sort of outcome, though in one a search found only a part of the path. Their r²SCAN+rVV10 barriers and other energies differed by a mean 0.018 eV (under 2%), and by at most 0.05 eV but for two reaction energies (0.13 and 0.28 eV), whose searches probably found different products. The other 2 weren't compared. RPBE has no dispersion term, so can put a state that dispersion binds, as it does a large adsorbed molecule, far too high. The methods' agreement is therefore also counted without it."}], "members": [{"member": "0, (*Si)(*SiF)₂SiF, bond to *SiF (a chain bond)", "r²SCAN+rVV10": 1.59, "CCSD(T) on a cluster": 2.09, "HSE06-D3(BJ)": 1.84, "rev-vdW-DF2": 1.56, "RPBE": 2.12, "ωB97M-V on a cluster": 1.99}, {"member": "1, (*Si)(*SiF)SiF₂, bond to *SiF (a chain bond)", "note": "Earlier steps pressed their atoms into a tight place, and the value includes the relief of any strain there.", "r²SCAN+rVV10": 1.36, "HSE06-D3(BJ)": 1.53, "rev-vdW-DF2": 1.33, "RPBE": 1.85, "ωB97M-V on a cluster": 1.68}, {"member": "2, (*Si)SiF₃, bond to *Si (a back bond)", "note": "No path was found. Earlier steps left its group in a pit, and the value includes the relief of any strain there."}], "agreement": {"margin": 0.03, "all methods but CCSD(T) on a cluster and RPBE and ωB97M-V on a cluster": {"on_each_member's_sign": {"agree": 2, "disagree": 0}, "on_each_pair's_order": {"agree": 1, "disagree": 0}}, "all methods": {"on_each_member's_sign": {"agree": 2, "disagree": 0}, "on_each_pair's_order": {"agree": 1, "disagree": 0}}, "HSE06-D3(BJ) against r²SCAN+rVV10": {"on_each_member's_sign": {"agree": 2, "disagree": 0}, "on_each_pair's_order": {"agree": 1, "disagree": 0}, "mean_difference": 0.21, "mean_absolute_difference_as_percent_of_the_mean_size": 14.2, "mean_absolute_difference_in_changes_between_members_as_percent_of_their_mean_size": 34.8}, "rev-vdW-DF2 against r²SCAN+rVV10": {"on_each_member's_sign": {"agree": 2, "disagree": 0}, "on_each_pair's_order": {"agree": 1, "disagree": 0}, "mean_difference": -0.03, "mean_absolute_difference_as_percent_of_the_mean_size": 2.0, "mean_absolute_difference_in_changes_between_members_as_percent_of_their_mean_size": 0.0}, "RPBE against r²SCAN+rVV10": {"on_each_member's_sign": {"agree": 2, "disagree": 0}, "on_each_pair's_order": {"agree": 1, "disagree": 0}, "mean_difference": 0.51, "mean_absolute_difference_as_percent_of_the_mean_size": 34.6, "mean_absolute_difference_in_changes_between_members_as_percent_of_their_mean_size": 17.4}, "ωB97M-V on a cluster against r²SCAN+rVV10": {"on_each_member's_sign": {"agree": 2, "disagree": 0}, "on_each_pair's_order": {"agree": 1, "disagree": 0}, "mean_difference": 0.36, "mean_absolute_difference_as_percent_of_the_mean_size": 24.4, "mean_absolute_difference_in_changes_between_members_as_percent_of_their_mean_size": 34.8}}}, {"quantity": "the adsorption energy, in eV", "methods_and_checks": [{"for": ["0, (*Si)(*SiF)₂SiF, bond to *SiF (a chain bond)", "1, (*Si)(*SiF)SiF₂, bond to *SiF (a chain bond)"], "about": "Plane-wave PAW DFT on slabs in VASP 6.6.1, with no zero-point terms. A learned potential proposed the structures, r²SCAN+rVV10 converged them, and any other method is a single point on those. Where 17 saddles from the same search were set against experiments, mostly for small molecules on silicon and metals, r²SCAN+rVV10's energy from the gas was off by 0.38 eV on average (70% of their mean size), and too low in 16. Against seven measured activation energies of eliminations from silanes, halodisilanes and germanes in the gas, r²SCAN+rVV10 with zero-point terms was off by 0.18 eV on average (8%), and missed our mark on the changes between like reactions (0.28 eV off, or about 100% of their mean size). On those molecules ωB97M-V (7%) and CCSD(T) (5%) met our marks. The highest step of one atom's removal didn't predict the measured activation energies of eight whole etches of Si and SiO₂, and missed our mark. Three of those, all by halogens or their atoms, had a stage for which no path to a stable product was found, and the other five were off by 0.8 eV on average (about 80%). These checks, and any counts of repeated searches, are from calculations in our DFT code, another code. The quickest 26 of 28 steps that were searched afresh in both codes had the same sort of outcome, though in one a search found only a part of the path. Their r²SCAN+rVV10 barriers and other energies differed by a mean 0.018 eV (under 2%), and by at most 0.05 eV but for two reaction energies (0.13 and 0.28 eV), whose searches probably found different products. The other 2 weren't compared. RPBE has no dispersion term, so can put a state that dispersion binds, as it does a large adsorbed molecule, far too high. The methods' agreement is therefore also counted without it. A value “on a cluster” is a hybrid's on the slab, corrected to the named method on a cluster that is cut from it, and so isn't independent of that hybrid's."}, {"for": ["2, (*Si)SiF₃, bond to *Si (a back bond)"], "about": "Plane-wave PAW DFT on slabs in VASP 6.6.1, with no zero-point terms. A learned potential proposed the structures, r²SCAN+rVV10 converged them, and any other method is a single point on those. Where 17 saddles from the same search were set against experiments, mostly for small molecules on silicon and metals, r²SCAN+rVV10's energy from the gas was off by 0.38 eV on average (70% of their mean size), and too low in 16. Against seven measured activation energies of eliminations from silanes, halodisilanes and germanes in the gas, r²SCAN+rVV10 with zero-point terms was off by 0.18 eV on average (8%), and missed our mark on the changes between like reactions (0.28 eV off, or about 100% of their mean size). On those molecules ωB97M-V (7%) and CCSD(T) (5%) met our marks. The highest step of one atom's removal didn't predict the measured activation energies of eight whole etches of Si and SiO₂, and missed our mark. Three of those, all by halogens or their atoms, had a stage for which no path to a stable product was found, and the other five were off by 0.8 eV on average (about 80%). These checks, and any counts of repeated searches, are from calculations in our DFT code, another code. The quickest 26 of 28 steps that were searched afresh in both codes had the same sort of outcome, though in one a search found only a part of the path. Their r²SCAN+rVV10 barriers and other energies differed by a mean 0.018 eV (under 2%), and by at most 0.05 eV but for two reaction energies (0.13 and 0.28 eV), whose searches probably found different products. The other 2 weren't compared. RPBE has no dispersion term, so can put a state that dispersion binds, as it does a large adsorbed molecule, far too high. The methods' agreement is therefore also counted without it."}], "members": [{"member": "0, (*Si)(*SiF)₂SiF, bond to *SiF (a chain bond)", "r²SCAN+rVV10": -0.24, "CCSD(T) on a cluster": -0.17, "HSE06-D3(BJ)": -0.18, "rev-vdW-DF2": -0.2, "RPBE": 0.14, "ωB97M-V on a cluster": -0.2}, {"member": "1, (*Si)(*SiF)SiF₂, bond to *SiF (a chain bond)", "note": "Earlier steps pressed their atoms into a tight place, and the value includes the relief of any strain there.", "r²SCAN+rVV10": -0.27, "HSE06-D3(BJ)": -0.22, "rev-vdW-DF2": -0.23, "RPBE": 0.09, "ωB97M-V on a cluster": -0.25}, {"member": "2, (*Si)SiF₃, bond to *Si (a back bond)", "note": "Earlier steps left its group in a pit, and the value includes the relief of any strain there.", "r²SCAN+rVV10": -0.24, "HSE06-D3(BJ)": -0.2, "rev-vdW-DF2": -0.21, "RPBE": 0.1}], "agreement": {"margin": 0.03, "all methods but CCSD(T) on a cluster and RPBE and ωB97M-V on a cluster": {"on_each_member's_sign": {"agree": 3, "disagree": 0}, "on_each_pair's_order": {"agree": 0, "disagree": 0, "too_close_to_tell": 3}}, "all methods": {"on_each_member's_sign": {"agree": 0, "disagree": 3}, "on_each_pair's_order": {"agree": 0, "disagree": 0, "too_close_to_tell": 3}}, "HSE06-D3(BJ) against r²SCAN+rVV10": {"on_each_member's_sign": {"agree": 3, "disagree": 0}, "on_each_pair's_order": {"agree": 0, "disagree": 0, "too_close_to_tell": 3}, "mean_difference": 0.05, "mean_absolute_difference_as_percent_of_the_mean_size": 20.0, "mean_absolute_difference_in_changes_between_members_as_percent_of_their_mean_size": null}, "rev-vdW-DF2 against r²SCAN+rVV10": {"on_each_member's_sign": {"agree": 3, "disagree": 0}, "on_each_pair's_order": {"agree": 0, "disagree": 0, "too_close_to_tell": 3}, "mean_difference": 0.0367, "mean_absolute_difference_as_percent_of_the_mean_size": 14.7, "mean_absolute_difference_in_changes_between_members_as_percent_of_their_mean_size": null}, "RPBE against r²SCAN+rVV10": {"on_each_member's_sign": {"agree": 0, "disagree": 3}, "on_each_pair's_order": {"agree": 0, "disagree": 0, "too_close_to_tell": 3}, "mean_difference": 0.36, "mean_absolute_difference_as_percent_of_the_mean_size": 144.0, "mean_absolute_difference_in_changes_between_members_as_percent_of_their_mean_size": null}, "ωB97M-V on a cluster against r²SCAN+rVV10": {"on_each_member's_sign": {"agree": 2, "disagree": 0}, "on_each_pair's_order": {"agree": 0, "disagree": 0, "too_close_to_tell": 1}, "mean_difference": 0.03, "mean_absolute_difference_as_percent_of_the_mean_size": 11.8, "mean_absolute_difference_in_changes_between_members_as_percent_of_their_mean_size": 66.7}}}, {"quantity": "the reaction energy, in eV", "methods_and_checks": [{"for": ["0, (*Si)(*SiF)₂SiF, bond to *SiF (a chain bond)", "1, (*Si)(*SiF)SiF₂, bond to *SiF (a chain bond)"], "about": "Plane-wave PAW DFT on slabs in VASP 6.6.1, with no zero-point terms. A learned potential proposed the structures, r²SCAN+rVV10 converged them, and any other method is a single point on those. Where 17 saddles from the same search were set against experiments, mostly for small molecules on silicon and metals, r²SCAN+rVV10's energy from the gas was off by 0.38 eV on average (70% of their mean size), and too low in 16. Against seven measured activation energies of eliminations from silanes, halodisilanes and germanes in the gas, r²SCAN+rVV10 with zero-point terms was off by 0.18 eV on average (8%), and missed our mark on the changes between like reactions (0.28 eV off, or about 100% of their mean size). On those molecules ωB97M-V (7%) and CCSD(T) (5%) met our marks. The highest step of one atom's removal didn't predict the measured activation energies of eight whole etches of Si and SiO₂, and missed our mark. Three of those, all by halogens or their atoms, had a stage for which no path to a stable product was found, and the other five were off by 0.8 eV on average (about 80%). These checks, and any counts of repeated searches, are from calculations in our DFT code, another code. The quickest 26 of 28 steps that were searched afresh in both codes had the same sort of outcome, though in one a search found only a part of the path. Their r²SCAN+rVV10 barriers and other energies differed by a mean 0.018 eV (under 2%), and by at most 0.05 eV but for two reaction energies (0.13 and 0.28 eV), whose searches probably found different products. The other 2 weren't compared. RPBE has no dispersion term, so can put a state that dispersion binds, as it does a large adsorbed molecule, far too high. The methods' agreement is therefore also counted without it. A value “on a cluster” is a hybrid's on the slab, corrected to the named method on a cluster that is cut from it, and so isn't independent of that hybrid's."}, {"for": ["2, (*Si)SiF₃, bond to *Si (a back bond)"], "about": "Plane-wave PAW DFT on slabs in VASP 6.6.1, with no zero-point terms. A learned potential proposed the structures, r²SCAN+rVV10 converged them, and any other method is a single point on those. Where 17 saddles from the same search were set against experiments, mostly for small molecules on silicon and metals, r²SCAN+rVV10's energy from the gas was off by 0.38 eV on average (70% of their mean size), and too low in 16. Against seven measured activation energies of eliminations from silanes, halodisilanes and germanes in the gas, r²SCAN+rVV10 with zero-point terms was off by 0.18 eV on average (8%), and missed our mark on the changes between like reactions (0.28 eV off, or about 100% of their mean size). On those molecules ωB97M-V (7%) and CCSD(T) (5%) met our marks. The highest step of one atom's removal didn't predict the measured activation energies of eight whole etches of Si and SiO₂, and missed our mark. Three of those, all by halogens or their atoms, had a stage for which no path to a stable product was found, and the other five were off by 0.8 eV on average (about 80%). These checks, and any counts of repeated searches, are from calculations in our DFT code, another code. The quickest 26 of 28 steps that were searched afresh in both codes had the same sort of outcome, though in one a search found only a part of the path. Their r²SCAN+rVV10 barriers and other energies differed by a mean 0.018 eV (under 2%), and by at most 0.05 eV but for two reaction energies (0.13 and 0.28 eV), whose searches probably found different products. The other 2 weren't compared. RPBE has no dispersion term, so can put a state that dispersion binds, as it does a large adsorbed molecule, far too high. The methods' agreement is therefore also counted without it."}], "members": [{"member": "0, (*Si)(*SiF)₂SiF, bond to *SiF (a chain bond)", "r²SCAN+rVV10": 0.09, "CCSD(T) on a cluster": 0.23, "HSE06-D3(BJ)": 0.19, "rev-vdW-DF2": 0.21, "RPBE": 0.97, "ωB97M-V on a cluster": 0.11}, {"member": "1, (*Si)(*SiF)SiF₂, bond to *SiF (a chain bond)", "note": "Earlier steps pressed their atoms into a tight place, and the value includes the relief of any strain there.", "r²SCAN+rVV10": -0.44, "HSE06-D3(BJ)": -0.34, "rev-vdW-DF2": -0.27, "RPBE": 0.53, "ωB97M-V on a cluster": -0.48}, {"member": "2, (*Si)SiF₃, bond to *Si (a back bond)", "note": "Earlier steps left its group in a pit, and the value includes the relief of any strain there.", "r²SCAN+rVV10": -1.91, "HSE06-D3(BJ)": -1.96, "rev-vdW-DF2": -1.97, "RPBE": -3.16}], "agreement": {"margin": 0.03, "all methods but CCSD(T) on a cluster and RPBE and ωB97M-V on a cluster": {"on_each_member's_sign": {"agree": 3, "disagree": 0}, "on_each_pair's_order": {"agree": 3, "disagree": 0}}, "all methods": {"on_each_member's_sign": {"agree": 2, "disagree": 1}, "on_each_pair's_order": {"agree": 3, "disagree": 0}}, "HSE06-D3(BJ) against r²SCAN+rVV10": {"on_each_member's_sign": {"agree": 3, "disagree": 0}, "on_each_pair's_order": {"agree": 3, "disagree": 0}, "mean_difference": 0.05, "mean_absolute_difference_as_percent_of_the_mean_size": 10.2, "mean_absolute_difference_in_changes_between_members_as_percent_of_their_mean_size": 7.5}, "rev-vdW-DF2 against r²SCAN+rVV10": {"on_each_member's_sign": {"agree": 3, "disagree": 0}, "on_each_pair's_order": {"agree": 3, "disagree": 0}, "mean_difference": 0.0767, "mean_absolute_difference_as_percent_of_the_mean_size": 14.3, "mean_absolute_difference_in_changes_between_members_as_percent_of_their_mean_size": 11.5}, "RPBE against r²SCAN+rVV10": {"on_each_member's_sign": {"agree": 2, "disagree": 1}, "on_each_pair's_order": {"agree": 3, "disagree": 0}, "mean_difference": 0.2, "mean_absolute_difference_as_percent_of_the_mean_size": 127.0, "mean_absolute_difference_in_changes_between_members_as_percent_of_their_mean_size": 111.0}, "ωB97M-V on a cluster against r²SCAN+rVV10": {"on_each_member's_sign": {"agree": 2, "disagree": 0}, "on_each_pair's_order": {"agree": 1, "disagree": 0}, "mean_difference": -0.01, "mean_absolute_difference_as_percent_of_the_mean_size": 11.3, "mean_absolute_difference_in_changes_between_members_as_percent_of_their_mean_size": 11.3}}}]}